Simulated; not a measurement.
{"formula": "Ba3YB9O18", "space_group": "P6_3/m", "property": "spin–orbit splittings at the band edges", "method": {"name": "r²SCAN with spin–orbit coupling", "program": "dft", "known_error": "In our tests on 11 semiconductors with no atom heavier than tellurium, r²SCAN's split-off energies were typically 5% under the measured ones (in Carrier and Wei, arXiv:cond-mat/0403409), while its gaps are usually too narrow, and its spin splittings have had only one test against measurement (Sakano et al., arXiv:1205.3005)."}, "notes": ["The bands, and so the gap, were made self-consistent with spin–orbit coupling, with no atom moved.", "The crystal has an inversion, which with time reversal keeps every level twofold, so no band's spins are split.", "The remaining notes are on the crystal's structure and ground state.", "The gap in r²SCAN is typically 20 to 30% too narrow, by our tests."], "values": {"r²SCAN_gap_without_the_coupling_eV": 5.99, "r²SCAN_gap_with_the_coupling_eV": 5.98, "valence_top_at": "K", "conduction_bottom_at": "Γ", "valence_spin_splitting_meV": 0, "valence_spin_splitting_coefficient_α_eV_Å": 0, "conduction_spin_splitting_meV": 0, "conduction_spin_splitting_coefficient_α_eV_Å": 0}, "structure": {"cell": {"a": 7.215, "c": 16.859}, "sites": [["Ba", "2a", 0, 0, 0.25], ["Ba", "4f", "1/3", "2/3", 0.1303], ["Y", "2b", 0, 0, 0], ["B", "6h", 0.4951, 0.1165, 0.25], ["B", "12i", 0.1647, 0.4495, 0.5824], ["O", "6h", 0.0814, 0.4143, 0.25], ["O", "6h", 0.458, 0.2905, 0.25], ["O", "12i", 0.0042, 0.2495, 0.5828], ["O", "12i", 0.1234, 0.62, 0.5816]], "relaxed_in": "r²SCAN", "starting_structure": "a measured one from the Crystallography Open Database"}, "ground_state": {"method": "r²SCAN", "program": "dft", "energy_above_hull_meV_per_atom": 8, "magnetic_order": "none"}, "notes_on_the_results": {"notes": ["Without the coupling, neither edge is a threefold level that lies clear of the other bands, so no split-off energy is given."]}, "run_times": {"this_property": ["r²SCAN+SOC single point with band energies (62 atoms, 32 k-points, with a search for the band edges over many further k-points): 62 s on 16 vCPUs (AMD EPYC)."]}}